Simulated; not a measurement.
{"material": "A free film of monoclinic (P2₁/c) HfO2 with (-101) faces, 8 layers of cations thick, at +3% biaxial strain, bare", "series": ["A free film of monoclinic (P2₁/c) HfO2 with (-101) faces, 8 layers of cations thick, bare. What changes is the strain.", "A free film of HfO2 with faces that come from the fluorite cube's {110}, 8 layers of cations thick, at +3% biaxial strain, bare. What changes is the phase and its face.", "A free film of a compound in the phase monoclinic (P2₁/c) with (-101) faces, 8 layers of cations thick, at +3% biaxial strain, bare. What changes is the compound."], "method": "Plane-wave PAW DFT in VASP 6.6.1, with static nuclei and a 600 eV cutoff, on a neutral periodic film of Hf16O32 with 14 Å of vacuum and a dipole correction. It was cut from the crystal's r²SCAN+rVV10 structure (indexed on a cell of 5.087, 5.183 and 5.249 Å at 90.0°, 99.3° and 90.0°), with a face of 5.338 × 6.894 Å at 90.0°. Energies are on a 2×1 k-mesh that is shifted off Γ. Levels are on a 2×2 one with Γ, which can miss a band's edge, and so are HSE06's energies, as differences from r²SCAN+rVV10's. One-shot HSE06 is HSE06's energy and levels on r²SCAN+rVV10's orbitals, without self-consistency. There is no vibrational energy, substrate or electrode. The learned potential PET-MAD, with an electrostatic term of ours, relaxed 237 arrangements of a face on 1 cut between the layers of cations, with the inside held, and then 10 whole films. It also relaxed 6 starts made from the forms that like films take at another thickness or strain, in a smaller cell or in a like compound. With steps from PET-MAD, r²SCAN+rVV10 relaxed 1 structure. No larger cell was searched, and no other phase unless this film or a like one fell into it. Every atom was free, with no symmetry. The other functionals' values are single points on that structure and on its crystal's. By our own marks, a film keeps its phase if at most a twentieth of its middle layers' bonds break, as few are new, and as vectors they lie within 0.42 Å of the crystal's on average. A bond that moves by over 1.2 Å counts as broken.", "known_errors": ["r²SCAN+rVV10's bare surface energies, as means over Wulff shapes, against 17 measured on oxides, nearly all by calorimetry on powders: 28% off on average (our mark is 25%), and 7 are too large in size; the changes between them are 79% off (mark 50%), and 37 of 49 go the right way. This missed our marks. The measurements disagree too: monoclinic ZrO2 has 3.45 J/m² by its heat of solution (Radha et al., 2009), and 1.93 by that of adsorbing water (Drazin and Castro, 2015).", "r²SCAN+rVV10's shifts of the outer atoms, against 18 from diffraction on TiO2, Al2O3, MgO and ZnO: 64% off on average (our mark is 40%), and 12 are too large in size; 16 of 18 have the right sign. This missed our marks.", "The crystals' ionisation energies in HSE06, one-shot or self-consistent, against 9 from photoemission on oxides and GaN: 7% off on average (our mark is 10%), and 3 are too large in size; the changes between them are 71% off (mark 50%), and 24 of 27 go the right way. This missed our marks.", "A search with twice the effort, from another seed, found a lower form, by over 0.02 J/m², in 0 of 40 bare films that keep their phase. The largest gain was 0.00 J/m², or 0% of their mean surface energy.", "The records give the forms so found, but a film with no such start may have missed as much.", "In PBEsol, Quantum ESPRESSO's energies for each area differ from VASP's by 1.1% on average, in 82 of our bare films.", "On average over the 348 of our bare HfO2 films that had both, one-shot HSE06 differs from self-consistent HSE06 by 0.3% in the energy for each area, +0.05 eV (+0.6%) in the ionisation energy and +0.13 eV (+2.5%) in the gap.", "Another code, our DFT code, with its own PAW files, puts the polar, antipolar and tetragonal crystals' r²SCAN+rVV10 energies over the monoclinic's within 2.1 meV per cation of VASP's, and within 3.5%."], "thickness_at_the_crystal's_density_nm": 1.52, "r²SCAN+rVV10_phase": "Of the 78 bonds that its middle has as cut, it has broken 0, and it has made 0 new. As vectors they lie 0.19 Å from the crystal's. The coordination there is 6.8. So it keeps its phase.", "energies": {"about": "The film's energy over that of its crystal under the same strain, for the area of its two faces, so it's their mean.", "surface_energy_J_per_m2": {"r²SCAN+rVV10": 1.659, "r²SCAN": 1.462, "PBEsol": 1.327, "LDA": 1.471, "one-shot HSE06": 1.334, "HSE06": 1.33, "spread_as_percent_of_the_main_value": 20}, "the_compound's_usual_phase": "monoclinic (P2₁/c)", "the_film's_energy_over_that_phase's_crystal_meV_per_cation": {"r²SCAN+rVV10": 551.5, "r²SCAN": 487.6, "PBEsol": 456.1, "LDA": 535.0, "one-shot HSE06": 461.4, "HSE06": 460.8}, "its_own_crystal's_part_of_that_meV_per_cation": {"r²SCAN+rVV10": 75.2, "r²SCAN": 67.8, "PBEsol": 75.0, "LDA": 112.8, "one-shot HSE06": 78.3, "HSE06": 78.8}}, "r²SCAN+rVV10_stress": {"about": "The film's stress beyond its crystal's, as the mean of its two faces. It's positive where a face would shrink, and x is along the cell's first axis.", "surface_stress_N_per_m": {"xx": -5.05, "yy": 1.41, "xy": -0.01}, "the_crystal's_own_GPa": {"xx": 12.46, "yy": 10.98, "xy": 0.01}}, "levels_eV": {"the_top's_vacuum_over_the_bottom's": {"r²SCAN+rVV10": 0.0, "r²SCAN": 0.0, "PBEsol": 0.0, "LDA": 0.0, "HSE06": 0.0}, "about_the_edges": "Against the vacuum beside each face. The film's own edges are its last filled and first empty levels, wherever in the film they lie. The crystal's edges are those of the bulk, placed by the mean potential at the middle layers' cations, so they leave out surface states and confinement.", "the_film's_own_edges": {"r²SCAN+rVV10": {"top": {"ionisation_energy": 6.56, "electron_affinity": 1.85}, "bottom": {"ionisation_energy": 6.56, "electron_affinity": 1.85}, "gap": 4.71}, "one-shot HSE06": {"top": {"ionisation_energy": 7.31, "electron_affinity": 1.47}, "bottom": {"ionisation_energy": 7.31, "electron_affinity": 1.47}, "gap": 5.83}, "HSE06": {"top": {"ionisation_energy": 7.23, "electron_affinity": 1.56}, "bottom": {"ionisation_energy": 7.23, "electron_affinity": 1.56}, "gap": 5.67}}, "the_crystal's_edges": {"r²SCAN+rVV10": {"top": {"ionisation_energy": 6.57, "electron_affinity": 1.98}, "bottom": {"ionisation_energy": 6.57, "electron_affinity": 1.98}, "gap": 4.59}, "one-shot HSE06": {"top": {"ionisation_energy": 7.3, "electron_affinity": 1.49}, "bottom": {"ionisation_energy": 7.3, "electron_affinity": 1.49}, "gap": 5.81}, "HSE06": {"top": {"ionisation_energy": 7.22, "electron_affinity": 1.51}, "bottom": {"ionisation_energy": 7.22, "electron_affinity": 1.51}, "gap": 5.71}}}, "r²SCAN+rVV10_structure": {"about": "Coordinations are Hoppe's effective ones, with their weighted bond lengths. An anion's charge is Bader's, with its hydrogens'. A face's anions are those down to 1.2 Å under its outer layer of cations.", "space_group_within_0.05_A": "P2_1", "its_cut_leaves_two_like_faces": true, "the_crystal": {"coordination": 6.7, "bond_A": 2.145, "bader_charge_e": 2.66, "anions": ["4 O on 3 cations at 2.10 Å, -1.31 e", "4 O on 4 cations at 2.21 Å, -1.35 e"]}, "layers_of_cations_from_the_top": {"coordination": [4.8, 6.6, 7.0, 6.7, 6.7, 7.0, 6.6, 4.8], "bond_A": [2.04, 2.14, 2.171, 2.143, 2.143, 2.171, 2.14, 2.039], "bader_charge_e": [2.58, 2.65, 2.66, 2.66, 2.66, 2.66, 2.65, 2.58]}, "spacings_between_them_A": [1.652, 1.801, 1.933, 1.816, 1.934, 1.801, 1.652], "their_changes_from_the_crystal's_percent": [-13.3, -5.4, 1.5, -4.7, 1.5, -5.5, -13.3], "each_face's_anions_and_any_foreign_ones_inside": {"top": ["1 O on 2 cations at 2.01 Å, -1.30 e", "3 O on 3 cations at 2.11 Å, -1.31 e"], "bottom": ["1 O on 2 cations at 2.01 Å, -1.30 e", "3 O on 3 cations at 2.11 Å, -1.31 e"]}, "cell_A": [[5.338, 0.0, 0.0], [0.0, 6.894, 0.0], [0.0, 0.0, 28.4]], "fractional_positions": {"O": "0.0138 0.7938 0.7540; 0.7579 0.3313 0.7361; 0.2252 0.2863 0.7248; 0.6094 0.0203 0.6991; 0.7253 0.6114 0.6719; 0.0999 0.9494 0.6663; 0.2548 0.5679 0.6647; 0.8760 0.2957 0.6386; 0.3999 0.1507 0.6219; 0.7543 0.8636 0.6026; 0.2407 0.7945 0.5899; 0.6411 0.5405 0.5680; 0.1362 0.3873 0.5639; 0.7467 0.1257 0.5385; 0.2626 0.0610 0.5281; 0.8659 0.8006 0.5024; 0.3657 0.6387 0.4977; 0.7626 0.3782 0.4719; 0.2468 0.3135 0.4615; 0.6362 0.0517 0.4361; 0.1407 0.8985 0.4320; 0.7405 0.6447 0.4101; 0.2544 0.5756 0.3974; 0.8999 0.2885 0.3781; 0.3759 0.1436 0.3614; 0.7546 0.8713 0.3353; 0.6000 0.4898 0.3336; 0.2251 0.8278 0.3281; 0.1091 0.4189 0.3009; 0.7250 0.1529 0.2751; 0.2576 0.1079 0.2639; 0.5133 0.6454 0.2460", "Hf": "0.9631 0.0564 0.7236; 0.0011 0.5416 0.7197; 0.5205 0.3194 0.6760; 0.4599 0.8392 0.6509; 0.9579 0.5766 0.6057; 0.0439 0.0925 0.5944; 0.5387 0.8381 0.5388; 0.4652 0.3430 0.5251; 0.9651 0.0962 0.4749; 0.0387 0.6011 0.4612; 0.5438 0.3467 0.4055; 0.4578 0.8626 0.3943; 0.9599 0.6001 0.3491; 0.0202 0.1199 0.3240; 0.5008 0.8977 0.2803; 0.4628 0.3829 0.2764"}}, "run_times": ["a crystal's r²SCAN+rVV10 relaxation in VASP, with steps from PET-MAD, 3 runs (12 to 24 atoms): 415 to 482 s each on 16 vCPUs (AMD EPYC).", "a crystal's r²SCAN+rVV10 relaxation in VASP, with steps from PET-MAD, 7 runs (12 atoms): 264 to 519 s each on 8 vCPUs (AMD EPYC).", "a search of the faces with the learned potential PET-MAD, 2 runs (48 atoms): 114 to 240 s each on 16 vCPUs (AMD EPYC, Intel Xeon).", "a film's r²SCAN+rVV10 relaxation in VASP, with steps from PET-MAD (48 atoms): 598 s on 16 vCPUs (AMD EPYC).", "relaxations with the learned potential PET-MAD (48 atoms): 42 s on 8 vCPUs (AMD EPYC).", "a film's single points in VASP, in r²SCAN+rVV10, r²SCAN, PBEsol and the LDA, with Bader's charges by critic2 (48 atoms): 731 s on 16 vCPUs (AMD EPYC).", "a film's one-shot HSE06 single point in VASP, after one in r²SCAN+rVV10 (48 atoms): 689 s on 16 vCPUs (AMD EPYC).", "a film's HSE06 single point in VASP, after one in r²SCAN+rVV10 (48 atoms): 3,723 s on 32 vCPUs (Intel Xeon).", "a crystal's single points in VASP, in r²SCAN+rVV10, r²SCAN, PBEsol and the LDA, with Bader's charges by critic2, 2 runs (12 atoms): 111 to 165 s each on 8 vCPUs (AMD EPYC, Intel Xeon).", "a crystal's one-shot HSE06 single point in VASP, after one in r²SCAN+rVV10, 3 runs (12 atoms): 85 to 135 s each on 8 vCPUs (AMD EPYC, Intel Xeon).", "a crystal's HSE06 single point in VASP, after one in r²SCAN+rVV10, 2 runs (12 atoms): 955 to 998 s each on 16 vCPUs (AMD EPYC).", "a crystal's single points in VASP, in r²SCAN+rVV10, r²SCAN, PBEsol and the LDA, with Bader's charges by critic2 (12 atoms): 176 s on 16 vCPUs (AMD EPYC).", "a crystal's HSE06 single point in VASP, after one in r²SCAN+rVV10 (12 atoms): 583 s on 32 vCPUs (AMD EPYC)."]}